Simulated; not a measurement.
{"formula": "AgPdSnSe4", "space_group": "Imma", "property": "electric field gradients and quadrupole couplings", "method": {"name": "r²SCAN", "program": "dft", "known_error": "In our tests on 74 crystals, 83 quadrupole couplings of various elements lay typically 10% from the measured ones, and within 25% four times in five, though small ones can be far off."}, "notes": ["The gradients are for atoms at rest. Vzz is the tensor's principal value of largest size. A site's number counts its element's sites in the structure's order.", "Spin–orbit coupling is left out, which can move the gradients at and beside Sn. In our tests it moved some heavy elements' by next to nothing, and Bi's in Bi₂Se₃ by over half."], "caution": "Some of these results are doubtful; see the notes after them.", "values": {"sites": {"Ag": {"Vzz_1e21_V_per_m2": -2.56, "asymmetry": 0.86, "Vzz_axis": "along b"}, "Pd": {"Vzz_1e21_V_per_m2": null}, "Sn": {"Vzz_1e21_V_per_m2": -6.16, "asymmetry": 0.07}, "Se1": {"Vzz_1e21_V_per_m2": -5.71, "asymmetry": 0.21}, "Se2": {"Vzz_1e21_V_per_m2": 8.11, "asymmetry": 1.0}}}, "structure": {"cell": {"a": 7.866, "b": 7.936, "c": 10.76}, "sites": [["Ag", "4e", 0, 0.25, 0.6419], ["Pd", "4c", 0.25, 0.25, 0.25], ["Sn", "4a", 0, 0, 0], ["Se", "8h", 0, 0.0357, 0.2472], ["Se", "8i", 0.2392, 0.25, 0.0133]], "relaxed_in": "r²SCAN", "starting_structure": "a calculated one from the Alexandria database"}, "ground_state": {"method": "r²SCAN", "program": "dft", "energy_above_hull_meV_per_atom": 8, "magnetic_order": "none"}, "notes_on_the_results": {"notes": ["In 10²¹ V/m², Vzz comes out as +3.68 (asymmetry 0.24) at Pd. That isn't given as a value, since it's what is left of large parts that cancel, on which our codes have disagreed.", "By Löwdin's projections, Ag's d orbitals hold 9.83 electrons, and dxy + dx²−y² − (dxz + dyz)/2 − dz² is +0.02, with z along the axis of Vzz. These counts move charge from anions to cations, so they compare only between sites with like neighbours, and to about 0.03 electron. A positive imbalance makes Vzz more positive, but uneven p orbitals, which aren't counted, often outweigh it.", "At Sn, Se1 and Se2, a coarser mesh of k-points may change the gradient by up to a quarter, or by 0.04 × 10²¹ V/m² where it is small.", "Where the asymmetry is near 1, Vzz's sign and axis say little."]}, "run_times": {"this_property": ["r²SCAN single point with electric field gradients, 2 runs (14 atoms): 14 s (300 k-points) and 20 s (8×8×8 k-mesh) on 16 vCPUs (AMD EPYC).", "r²SCAN single point (14 atoms, 300 k-points): 13 s on 16 vCPUs (AMD EPYC).", "Together these used 13 vCPU-minutes."]}}